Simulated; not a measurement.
{"material": "amorphous Hf₃₅Zr₂₄Lu₂₂Al₁₉ oxide", "family": "amorphous high-κ oxides", "design": {"base": "Hf", "second": "Al", "second_percent": 19, "third": "Lu", "third_percent": 22, "fourth": "Zr", "fourth_percent": 24, "nitrogen": 0}, "nominal_atomic_percent": {"Al": 6.8, "Hf": 12.52, "Lu": 7.87, "O": 64.22, "Zr": 8.59}, "method": "The learned potential PET-MAD-S 1.6 cooled 6 melts of about 100 atoms (starting temperature 4300 to 4500 K) at 96 to 98 K/ps, with its pressure corrected to DFT's, to 45% of their starting temperature, and then to 300 K in a few ps. r²SCAN+rVV10 then relaxed each glass's atoms and volume at 0 K. Springs kept the hot anions from pairing. So fast a quench leaves more disorder than a real glass has, and the composition may really crystallise or unmix. VASP then calculated the cells in r²SCAN+rVV10 at one k-point, without spin. A cell counts as relaxed if no force is over 0.15 eV/Å. A learned potential proposes how the ions follow a strain or a field, and directions in which it slides are pinned. That can leave one cell's modulus a fifth too high. The moduli are Voigt's averages, an upper bound. Neighbours are counted within 1.32 times the cation's usual distance to its three nearest anions, and their means are over the cations. The mean bond length averages each kind of bond's median. The formation energy is from the elements' crystals and molecules, whose runs had their own cutoff and k-meshes, with no correction. The electrons' responses are plain r²SCAN's. The spectrum is of independent electrons on a finer mesh, with the empty bands raised by HSE06's shift. Tauc's line is fitted where α is 30,000 to 200,000 per cm, and no gap is given where it ends well below the cells' lowest transitions. The index is at 633 nm, from ε∞ in a finite field, with that spectrum's dispersion.", "check_against_measurements": {"summary": "Against measurements on dense films and bulk glasses of oxides and oxynitrides, this method's mean error, and its root-mean-square error in a change, were: density 1% low and 5% (45 cases); Young's modulus 18% low and 21% (29 cases); index 1% high and 3% (34 cases); dielectric constant κ 3% low and 37% (76 cases); Tauc gap 13% low and 23% (31 cases, and 1 with no value). Over amorphous materials of all sorts, they were 1% high and 2% for 50 bond lengths, and 1% high and 13% for 53 coordination numbers. No formation energy or thermal conductivity was compared.", "properties": {"density": {"bar": "met", "least_change_taken_as_resolved": "12%"}, "Young's modulus": {"bar": "missed, with an error in a change of 21% (23% among films), against a bar of 11% and 64% for predicting no change", "least_change_taken_as_resolved": "26%"}, "refractive index": {"bar": "missed, with an error in a change of 4.1% among films, against a bar of 3.5% and 19% for predicting no change", "least_change_taken_as_resolved": "7%"}, "dielectric constant κ": {"bar": "missed, with an error in a change of 37% (45% among films), against a bar of 15% and 90% for predicting no change", "least_change_taken_as_resolved": "57%"}, "Tauc gap": {"bar": "missed, with an error in a change of 23%, against a bar of 9% and 39% for predicting no change", "least_change_taken_as_resolved": "26%"}, "mean bond length": {"bar": "missed, with an error in a change of 2.7% among films, against a bar of 2% and 22% for predicting no change", "least_change_taken_as_resolved": "4%"}, "mean coordination number": {"bar": "missed, with an error in a change of 13% (15% among films), against a bar of 10% and 69% for predicting no change", "least_change_taken_as_resolved": "17%"}}}, "density_g_per_cm3": {"mean": 7.555, "standard_error": 0.083, "cells": 6}, "youngs_modulus_gpa": {"mean": 146.822, "standard_error": 3.373, "cells": 6}, "refractive_index": {"mean": 2.039, "standard_error": 0.016, "cells": 4}, "static_dielectric_constant": {"mean": 17.602, "standard_error": 1.111, "cells": 4}, "tauc_gap_ev": {"mean": 5.234, "standard_error": 0.073, "cells": 4}, "mean_coordination": {"mean": 6.121, "standard_error": 0.065, "cells": 6}, "mean_bond_length_angstrom": {"mean": 2.103, "standard_error": 0.005, "cells": 6}, "formation_energy_ev_per_atom": {"mean": -3.631, "standard_error": 0.003, "cells": 6}, "reuss_lower_bound_on_youngs_modulus_gpa": 137.562, "neighbours": {"Al": {"O": {"number": 4.732, "median_distance_angstrom": 1.818}}, "Hf": {"O": {"number": 6.28, "median_distance_angstrom": 2.101}}, "Lu": {"O": {"number": 6.681, "median_distance_angstrom": 2.251}}, "O": {"Al": {"number": 0.503, "median_distance_angstrom": 1.818}, "Hf": {"number": 1.22, "median_distance_angstrom": 2.101}, "Lu": {"number": 0.813, "median_distance_angstrom": 2.251}, "Zr": {"number": 0.873, "median_distance_angstrom": 2.131}}, "Zr": {"O": {"number": 6.481, "median_distance_angstrom": 2.131}}}, "spectrum": {"note": "Near and below the gap it includes the defect states that so fast a quench leaves.", "photon_energy_ev": [4.2, 4.7, 5.2, 5.7, 6.2, 6.7, 7.2, 7.7, 8.2], "epsilon_2": [0.0, 0.0, 0.03, 0.267, 0.923, 2.069, 3.249, 4.065, 4.661]}, "notes_on_the_results": {"remarks": ["HSE06's highest filled and lowest empty levels at Γ, which may be a defect's, lie 5.05, 5.45, 5.29, 5.04 eV apart in the cells. It puts the six levels on each side of the gap 1.16 eV further apart, on average, than r²SCAN does.", "Tauc's line is fitted to the cells' mean r²SCAN spectrum of independent electrons, raised by that much, where α is 30,000 to 200,000 cm⁻¹. α first reaches 10,000 cm⁻¹ at 5.45 eV and 100,000 cm⁻¹ at 6.15 eV.", "The cells' own indices are 2.085, 2.014, 2.026, 2.032, and those cells' mean density is 7.558 g/cm³."]}, "run_times": ["melt and quench on the learned potential PET-MAD-S 1.6 (with VASP's single points, to correct its pressure), 6 runs (98 to 103 atoms): 9,870 to 13,454 s each on 4 vCPUs (AMD EPYC).", "r²SCAN+rVV10 relaxation in VASP, 6 runs (98 to 103 atoms): 803 to 2,819 s each on 16 vCPUs (AMD EPYC, Intel Xeon).", "r²SCAN response to a field in VASP, 4 runs (98 to 101 atoms): 1,234 to 3,150 s each on 16 vCPUs (AMD EPYC, Intel Xeon).", "r²SCAN+rVV10 force constants in VASP, 4 runs (98 to 101 atoms): 800 to 1,783 s each on 16 vCPUs (AMD EPYC, Intel Xeon).", "r²SCAN+rVV10 elastic constants in VASP, 6 runs (98 to 103 atoms): 858 to 1,675 s each on 16 vCPUs (AMD EPYC, Intel Xeon).", "HSE06 levels in VASP, 4 runs (98 to 101 atoms): 183 to 473 s each on 16 vCPUs (AMD EPYC).", "r²SCAN optical spectrum in VASP, 4 runs (98 to 101 atoms): 494 to 1,454 s each on 16 vCPUs (AMD EPYC)."]}